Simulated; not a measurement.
{"formula": "Pd8ZnSb2", "space_group": "C2/m", "property": "Bader charges", "method": {"name": "r²SCAN, with Bader's analysis of the density", "program": "our DFT code", "known_error": "In our tests on over 100 crystals, our DFT code's and VASP's mean charges of an element differed by 0.01 e in the median, and by about 0.3 e at most, in perchlorates, where our DFT code's match a calculation with all the electrons."}, "notes": ["Sites are numbered by element in the order of the structure's list, and are given only where an element's atoms differ by 0.05 e or more.", "A Bader charge is not an oxidation state: in a salt it's usually smaller, and in an alloy it also counts how the atoms share the space.", "Our own script averages the atoms' charges, and gives any maximum of the density on a bond between two like atoms of a non-metal or metalloid to those atoms.", "Electrons between the atoms, as in an electride, count as an atom's unless the density has a maximum there.", "The values leave out spin–orbit coupling."], "values": {"mean_charges_e": {"Pd": -0.23, "Zn": 0.5, "Sb": 0.65}, "charges_of_unlike_sites_e": {"Pd1": -0.25, "Pd2": -0.24, "Pd3": -0.17, "Pd4": -0.25}, "mean_basin_volumes_Å3": {"Pd": 16.7, "Zn": 11.3, "Sb": 17.0}}, "structure": {"cell": {"a": 14.135, "b": 4.288, "c": 6.464, "beta": 113.93}, "sites": [["Pd", "4i", 0.0892, 0, 0.4363], ["Pd", "4i", 0.169, 0, 0.9355], ["Pd", "4i", 0.3185, 0, 0.7419], ["Pd", "4i", 0.4731, 0, 0.1974], ["Zn", "2a", 0, 0, 0], ["Sb", "4i", 0.3228, 0, 0.3326]], "relaxed_in": "r²SCAN", "starting_structure": "a calculated one from the Alexandria database"}, "ground_state": {"method": "r²SCAN", "program": "our DFT code", "energy_above_hull_meV_per_atom": 52, "magnetic_order": "none"}, "notes_on_the_results": {"notes": ["The remaining notes are on the crystal's structure and ground state.", "Another structure of this formula, one from Alexandria in space group Immm, lies 33 meV per atom below the crystal."]}, "run_times": {"this_property": ["Our DFT code, r²SCAN single point with Bader charges (11 atoms, 512 k-points): 36 s on 16 vCPUs (Intel Xeon)."]}}